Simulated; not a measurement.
{"formula": "CaScO(BO3)", "space_group": "Pnma", "property": "surface energy and band edges", "of": {"face": "(1 1 0)", "termination": "half a plane of O, with O at 0.19 Å beneath it as cut"}, "method": {"name": "r²SCAN on a slab, with HSE06 for the band edges that are marked so", "program": "dft", "known_error": "In our tests on ten faces, ionisation energies were on average 0.4 eV off in HSE06 and 0.8 in r²SCAN, and up to 1.1 and 1.7 too low (MgO), and seven faces' affinities 0.3 and 0.4 eV off on average, and up to 0.9 and 1.2; the surface energy is untested."}, "notes": ["The band edges are the crystal's own, and leave out the face's states in the gap.", "The cut leaves half of one plane on each side, and a face that ends in a whole plane can have very different values.", "The cut breaks 7.9 Ca–O (2.31 to 2.41 Å) and 7.9 Sc–O (2.07 to 2.24 Å) bonds per nm², for the two new faces together.", "The slab is bare and stoichiometric. A learned potential (PET-OMat) chose its cut and starting positions, from which r²SCAN relaxed it, with its middle held. A reconstruction may have been missed.", "The remaining notes are on the crystal's structure and ground state.", "The gap in r²SCAN is typically 20 to 30% too narrow, by our tests."], "caution": "Some of these results are doubtful; see the notes after them.", "values": {"surface_energy_J_per_m2": 0.89, "ionisation_energy_eV": 5.53, "electron_affinity_eV": 0.7, "ionisation_energy_hse06_eV": 6.3, "electron_affinity_hse06_eV": 0.11, "gap_at_face_eV": 4.48, "empty_surface_states_below_conduction_bottom_eV": 0.35, "tensile_surface_stress_averaged_over_directions_N_per_m": 0.4, "outer_atoms_move_out_from_slab_middle_A": {"O": -0.05}}, "structure": {"cell": {"a": 10.273, "b": 3.349, "c": 9.386}, "sites": [["Ca", "4c", 0.089, 0.25, 0.1563], ["Sc", "4c", 0.1085, 0.25, 0.5733], ["B", "4c", 0.1967, 0.25, 0.8649], ["O", "4c", 0.0028, 0.25, 0.3839], ["O", "4c", 0.0636, 0.25, 0.8751], ["O", "4c", 0.2577, 0.25, 0.7339], ["O", "4c", 0.2682, 0.25, 0.9897]], "relaxed_in": "r²SCAN", "starting_structure": "a measured one from the Crystallography Open Database", "slab": {"atoms": 168, "thickness_A": 19.1, "surface_cell": {"a": 9.39, "b": 10.8, "gamma": 90.0}}}, "ground_state": {"method": "r²SCAN", "program": "dft", "energy_above_hull_meV_per_atom": 0, "magnetic_order": "none"}, "notes_on_the_results": {"notes": ["The lowest of the face's empty states lies only 1.05 eV under the vacuum level, and so may reach well outside the face.", "Another cut of this face gives 0.9 J/m²."]}, "run_times": {"this_property": ["The learned potential PET-OMat, first guess at the structure, which DFT may not use (28 atoms): 10 s on 4 vCPUs (AMD EPYC).", "The learned potential PET-OMat, screening and relaxations of candidate slabs, 4 runs: from 2.5 min (at most 128 atoms, 1 face) to 14 min (at most 128 atoms, 13 faces) on 16 vCPUs, summing to 34 min.", "r²SCAN relaxation in a fixed cell (112 atoms, 4 k-points, cell with vacuum, 6 steps): 85 s on 16 vCPUs (AMD EPYC).", "r²SCAN single point (112 atoms, 6 k-points, cell with vacuum): 48 s on 16 vCPUs (AMD EPYC).", "r²SCAN single point, 3 runs (28 atoms): from 9 s (54 k-points) to 32 s (48 k-points) on 4 vCPUs, summing to 68 s.", "r²SCAN relaxation in a fixed cell, 7 runs (4 k-points, cell with vacuum): from 56 s (112 atoms, 8 steps) to 97 s (168 atoms, 7 steps) on 16 vCPUs (AMD EPYC), summing to 9.4 min.", "r²SCAN single point, 11 runs (cell with vacuum): from 22 s (112 atoms, 2 k-points) to 1.9 min (168 atoms, 6 k-points) on 16 vCPUs (AMD EPYC), summing to 10 min.", "r²SCAN single point with band energies, 4 runs (168 atoms, 6 k-points, cell with vacuum): from 2.7 min to 4.4 min (both of those: bands at 12 k-points) on 16 vCPUs (AMD EPYC), summing to 13 min.", "r²SCAN single point with band energies, 2 runs (28 atoms, 24 k-points, bands at 1 k-point): 12 to 13 s each on 4 vCPUs (AMD EPYC).", "HSE06 single point (28 atoms, 24 k-points): 10 s on 16 vCPUs (AMD EPYC).", "HSE06 single point, 4 runs (112 atoms, cell with vacuum): from 98 s (2 k-points) to 3.2 min (4 k-points) on 16 vCPUs (AMD EPYC), summing to 11 min.", "Together these used 21 vCPU-hours.", "These runs were for 4 cuts of its faces together."]}}